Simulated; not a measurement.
{"formula": "Nb2MoCr", "space_group": "P4/mmm", "property": "orbital make-up of the electronic states", "method": {"name": "r²SCAN, with Löwdin's projections of the states", "program": "our DFT code", "known_error": "In our tests on 61 crystals, our DFT code and VASP agreed within 0.05 eV on a centre and 1 point on a share nine times in ten, but another choice of orbitals often changes a share by 10 to 60% of itself, and typically moves a centre by 0.1 eV, or by 0.3 for an early metal's d and 0.7 for a metal's p."}, "notes": ["Our DFT code projects the states on free atoms' orbitals, made orthogonal by Löwdin's method, and our own script averages over energy, so counts and shares are approximate.", "A shell's centre is the mean energy of the middle 80% of its filled states, over all its element's atoms, and its marks are the means around their 10% and 90% points. Its count includes its share of the bonds, so a formally empty shell has one too.", "Energies are from the Fermi level, and states are counted down to −17 eV. A shell may have gaps between its marks, so its centre is a mean and needn't be a level. Weight in a distant band can pull a mark far out, and the centre too.", "Densities of states are of both spins, and are converged to about 5%, except beside narrow peaks and in dips. Those at the Fermi level are averaged over about 0.1 eV, so beside a steep edge they take in its tail.", "The rest of the states lies in shells that aren't named, such as most elements' outer s, or in no orbital, as between the atoms. Most metals' empty p shells aren't projected on, so their neighbours' counts and shares take in part of that weight.", "The remaining notes are on the crystal's structure and ground state.", "r²SCAN puts the magnetic metals Cr, Fe and Co too low in energy beside many of their compounds, so one that has been made can seem unstable, most of all where that element is among its competing phases.", "r²SCAN can give a metal moments that are too large, or that the real one lacks, and can choose the wrong order."], "values": {"filled_shells": {"Nb 4d": {"electrons_per_atom": 4.2, "centre_eV": -2.12, "lower_mark_eV": -3.8, "upper_mark_eV": -0.6}, "Mo 4d": {"electrons_per_atom": 5.3, "centre_eV": -2.05, "lower_mark_eV": -3.8, "upper_mark_eV": -0.5}, "Cr 3d": {"electrons_per_atom": 5.1, "centre_eV": -1.61, "lower_mark_eV": -3.2, "upper_mark_eV": -0.4}}, "states_at_the_fermi_level_per_eV_per_atom": 0.79, "mean_states_per_eV_per_atom_in_ranges_from_the_fermi_level": {"−1.5 to 0 eV": 1.33, "−0.3 to 0 eV": 1.02, "0 to 0.3 eV": 0.6, "0 to 1.5 eV": 0.62}, "shares_at_the_fermi_level_percent": {"Nb 4d": 32, "Cr 3d": 31, "Mo 4d": 20, "the rest": 17}, "states_at_the_fermi_level_per_eV_per_atom_of_its_element": {"Nb 4d": 0.51, "Mo 4d": 0.62, "Cr 3d": 0.99}}, "structure": {"cell": {"a": 3.164, "c": 6.355}, "sites": [["Nb", "2g", 0, 0, 0.2537], ["Mo", "1c", 0.5, 0.5, 0], ["Cr", "1d", 0.5, 0.5, 0.5]], "relaxed_in": "r²SCAN", "starting_structure": "a calculated one from the Alexandria database"}, "ground_state": {"method": "r²SCAN", "program": "our DFT code", "energy_above_hull_meV_per_atom": 114, "magnetic_order": "antiferromagnetic"}, "notes_on_the_results": {"notes": ["Within 1.5 eV of the Fermi level the density of states, per eV and atom and averaged over about 0.1 eV, is highest (1.65) at −1.05 eV. It stays above half of that from −2.38 to −0.03 eV, which reaches beyond those 1.5 eV. Within 1.5 eV of the Fermi level it is lowest (0.44) at +0.45 eV."]}, "run_times": {"this_property": ["Our DFT code, r²SCAN single point with density of states (8 atoms, 363 k-points, 2,646-point k-mesh for the density of states, spin-polarised): 20 s on 16 vCPUs (AMD EPYC)."]}}